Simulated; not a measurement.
{"subject": "a clean grain boundary", "material": "ZrO2 (monoclinic)", "boundary": "(012) twin boundary", "method": "Plane-wave PAW DFT in our DFT code, at 0 K, without vibrations or spin–orbit coupling. The cell is a periodic bicrystal of 156 atoms, with two equivalent boundaries about 16 Å apart. r²SCAN relaxed its atoms (to 0.01 eV/Å, from a shaken start in place of the program's test for saddles) and its third vector, with the other two held at r²SCAN's bulk lattice. The boundary's energy is the bicrystal's excess over the perfect crystal, on the same k-points in the plane. The work of separation is the energy to part one boundary into two faces in the same repeat, so it has no plastic work and no larger reconstruction. The faces are as the cut leaves them, and may keep part of the boundary. r²SCAN relaxed the faces on a coarser mesh, and their energy is on the bicrystal's. The values in HSE06 and PBEsol are single points on r²SCAN's structures, scaled evenly to each method's own bulk volume. The bicrystal's mesh has 7 k-points (5 in HSE06), a Gaussian smearing of 0.01 eV is extrapolated to none, and the smooth cutoff's middle is 540 eV in r²SCAN, 510 eV in HSE06 and 510 eV in PBEsol. The search for lower electronic states was on for these energies.", "search": "Potentials only proposed the structures. 5,485 trials, many with annealing, varied the grains' slide and the boundary's number of atoms, in one coincidence cell alone, at the crystal's own composition. Most ran on the learned potential NEP89, and the learned potential PET-MAD ranked the best. The first two searches, which were independent, did not end on the same energy. r²SCAN relaxed 3 candidates, and this is the lowest that ended soundly, or the simplest within 0.003 J/m² plus 0.7% of it. The cut is the weakest that the potential found among 65 flat and wavy ones, with the two weakest compared in r²SCAN.", "lab_check": "Too few measurements could be compared to pass or fail our energies of oxides' boundaries. The mean error of r²SCAN was 0.83 J/m² for 2 loosely measured polycrystals, MgO and Al₂O₃ (45% of their size). Two or three ordered boundaries stood for each.", "our_tests": "These are of samples from all our crystals. Of 62 boundaries searched again, about three times as long and from other seeds, 4 fell by 3 to 5% in energy and no other by over 1%. In 30, grains 1.7 times as thick changed the energy by 1.3% on average (at most 6.5%), and the excess volume by 0.03 Å (10% of its mean). Relaxing 13 again, with no symmetry and the program's own tolerances and test for saddles, left 12 within 0.5%, while one grain of the other transformed. On six, VASP's r²SCAN was within 3% of our DFT code's in the work of separation, and in the energy within 4%, or 0.003 J/m² for a twin of 0.02.", "doubts": ["Its work of separation is an upper bound, as a larger repeat or a further search may find a weaker cut.", "Some of these results are doubtful; see the notes after them."], "geometry": {"relation": "The upper grain is the lower one turned by 180° about the boundary's normal.", "disorientation_deg": 127, "lower_grain's_directions": {"x": "[100]"}, "r²SCAN_lattice_constants_A": [5.153, 5.225, 5.33], "r²SCAN_beta_deg": 99.4, "space_group": "P2₁/c", "in_series": ["twins by 180° about the boundary's normal"]}, "boundary_energy_J_m2": {"r²SCAN": 1.494, "HSE06": 1.469, "PBEsol": 1.463}, "work_of_separation_J_m2": {"r²SCAN": 1.91, "HSE06": 1.72, "PBEsol": 1.78}, "agreement": "The methods agree on the sign of the boundary's energy, and span 2% of r²SCAN's value. The methods agree on the sign of the work of separation, and span 10% of r²SCAN's value.", "r²SCAN_plain_faces": {"about": "r²SCAN relaxed the perfect crystal's slab, 14 Å thick or more and in its smallest repeat, at the flat cut on this plane that the potential found weakest. Where the grains' planes differ, it's the mean of their two slabs. Those faces may be polar, and then lie far above the reconstructed ones that a real crystal would have. The work to those faces is the work of that cleaving less the boundary's energy.", "work_of_cleaving_the_perfect_crystal_J_m2": 3.4, "work_of_separation_to_those_faces_J_m2": 1.91}, "r²SCAN_form": {"about": "A bond joins unlike atoms within 2.83 Å, so any between like atoms go uncounted. An atom is disturbed if its nearest shells, of twelve or more atoms, lie, as a root mean square, over a tenth of the shortest bond from their places in either grain. A hole's radius is the distance from its middle to the nearest nucleus. Counts are for one boundary.", "excess_volume_A3_per_A2": 0.44, "repeat_in_coincidence_cells": 1, "repeat's_area_A2": 60.3, "the_boundary's_plane_is": "no mirror or glide plane", "disturbed_atoms_per_nm2": 68.0, "net_bonds_missing_per_nm2": 8.3, "bonds_cut_in_separation_per_nm2": 16.6, "shortest_distances_A": {"bicrystal": {"O–O": 2.49, "O–Zr": 1.92, "Zr–Zr": 3.21}, "bulk": {"O–O": 2.55, "O–Zr": 2.05, "Zr–Zr": 3.35}}, "roomiest_hole's_radius_A": {"bicrystal": 2.25, "bulk": 2.04}}, "r²SCAN_sites": {"about": "The 12 most disturbed of the boundary's unlike sites, and then the bulk's. The bulk's charges and moments are each element's mean.", "columns": ["element", "height_over_the_boundary_A", "in_each_repeat", "bonds", "shortest_bond_A", "mean_bond_A", "voronoi_volume_A3", "bader_charge_e"], "rows": [["Zr", -0.25, 1, 6, 2.01, 2.11, 9.9, 2.61], ["O", -0.94, 1, 3, 2.06, 2.14, 14.0, -1.34], ["O", 1.41, 1, 3, 2.01, 2.11, 13.6, -1.31], ["Zr", -0.36, 1, 6, 2.03, 2.08, 9.6, 2.62], ["O", -0.18, 1, 4, 2.1, 2.29, 14.2, -1.37], ["O", 1.03, 1, 3, 2.01, 2.1, 14.4, -1.3], ["O", -0.4, 1, 4, 2.12, 2.26, 14.4, -1.39], ["Zr", 1.39, 1, 6, 1.92, 2.18, 10.7, 2.6], ["Zr", 0.06, 1, 6, 1.93, 2.2, 10.8, 2.66], ["O", -0.99, 1, 3, 2.03, 2.15, 15.1, -1.34], ["O", 0.86, 1, 4, 2.05, 2.29, 13.4, -1.37], ["O", 1.26, 1, 2, 1.92, 2.02, 16.2, -1.24], ["Zr", "bulk", null, 7, 2.05, 2.16, 9.4, 2.69], ["O", "bulk", null, 4, 2.15, 2.21, 12.5, -1.34], ["O", "bulk", null, 3, 2.05, 2.09, 13.5, -1.34]]}, "band_edges_eV": {"about": "The bicrystal's levels are of its sampled k-points alone, which can miss their extremes by tenths of an eV, and a level within about 0.05 eV of an edge can't be told from it. The grains' edges are the perfect crystal's, aligned by the potentials at the atoms in their middles, and where the grains differ, the edge nearer to midgap is taken, and their offset alone narrows the cell's gap. A level beyond its edge, or a gap wider than the crystal's, comes from that sampling or the thin grains, and means only that no level was found in the gap there.", "r²SCAN": {"gap": 3.84, "the_perfect_crystal's_gap": 4.15, "highest_filled_level_over_the_valence_edge": -0.1, "lowest_empty_level_over_the_conduction_edge": -0.01, "upper_grain's_edges_over_the_lower's": 0.4}, "HSE06": {"gap": 4.97, "the_perfect_crystal's_gap": 5.29, "highest_filled_level_over_the_valence_edge": -0.13, "lowest_empty_level_over_the_conduction_edge": -0.01, "upper_grain's_edges_over_the_lower's": 0.43}, "PBEsol": {"gap": 3.38, "the_perfect_crystal's_gap": 3.59, "highest_filled_level_over_the_valence_edge": -0.1, "lowest_empty_level_over_the_conduction_edge": 0.06, "upper_grain's_edges_over_the_lower's": 0.37}}, "r²SCAN_other_forms": [{"repeat_in_coincidence_cells": 1, "boundary_energy_J_m2": 1.65, "excess_volume_A3_per_A2": 0.54}, {"repeat_in_coincidence_cells": 1, "boundary_energy_J_m2": 1.675, "excess_volume_A3_per_A2": 0.46}], "r²SCAN_structure": {"about": "The relaxed bicrystal, in Cartesian Å. One boundary lies at z = 15.71, and the other at about 2.", "cell": [[5.153, 0.0, 0.0], [0.871, 11.699, 0.0], [0.793, 3.117, 31.425]], "atoms": ["O 4.19 9.39 0.00", "O 3.49 6.05 0.07", "O 3.46 0.48 0.13", "Zr 5.14 4.72 0.14", "O 3.97 3.20 0.28", "O 0.85 0.94 0.51", "O 1.16 7.09 0.68", "Zr 5.28 8.79 1.48", "O 1.58 10.30 1.72", "Zr 4.58 0.35 1.79", "Zr 2.60 6.27 1.90", "O 1.11 4.63 1.94", "O 4.20 10.47 2.48", "O 4.22 7.33 2.53", "O 3.54 4.71 2.87", "O 3.72 1.82 2.87", "Zr 2.21 3.09 3.07", "O 0.98 1.06 3.39", "O 1.51 6.98 3.52", "Zr 5.11 5.67 3.90", "Zr 2.76 10.82 3.90", "O 0.63 3.66 4.40", "O 1.23 9.54 4.46", "Zr 4.69 1.70 4.85", "O 4.28 11.83 4.93", "O 3.02 3.03 4.97", "O 3.61 9.35 5.14", "O 3.82 6.48 5.17", "Zr 2.20 7.85 5.34", "O 1.05 5.81 5.82", "O 1.53 11.78 5.84", "Zr 5.18 10.28 6.14", "Zr 1.76 3.87 6.39", "O 5.35 2.45 6.74", "O 5.81 8.30 6.75", "Zr 4.65 6.37 7.17", "O 3.40 4.76 7.29", "O 3.05 7.67 7.32", "O 3.86 11.14 7.52", "O 2.60 2.34 7.63", "Zr 2.24 12.40 7.75", "O 1.10 10.45 8.14", "O 0.65 4.65 8.18", "Zr 4.24 3.21 8.56", "Zr 1.78 8.49 8.69", "O 5.38 7.05 9.07", "O 4.92 1.25 9.11", "Zr 4.66 10.99 9.50", "O 3.43 9.36 9.63", "O 3.03 12.25 9.73", "O 2.97 4.02 9.93", "O 2.62 6.94 9.96", "Zr 1.37 5.33 10.08", "O 5.37 3.40 10.50", "O 5.83 9.25 10.51", "Zr 4.26 7.83 10.86", "Zr 0.84 1.41 11.11", "O 5.37 11.62 11.41", "O 4.97 5.89 11.43", "Zr 3.82 3.85 11.91", "O 2.20 5.22 12.08", "O 2.41 2.35 12.11", "O 3.01 8.67 12.28", "O 2.62 11.57 12.33", "Zr 1.34 10.00 12.40", "O 4.80 2.16 12.79", "O 5.39 8.03 12.85", "Zr 4.14 12.58 13.35", "Zr 0.92 6.03 13.35", "O 4.51 4.72 13.73", "O 5.05 10.64 13.87", "Zr 3.82 8.61 14.18", "O 2.31 9.88 14.38", "O 2.49 6.99 14.39", "O 1.81 4.37 14.73", "O 2.70 12.93 14.77", "O 4.91 7.07 15.31", "Zr 3.43 5.43 15.36", "Zr 1.45 11.35 15.46", "O 5.32 13.10 15.53", "Zr 0.74 2.91 15.78", "O 4.86 4.61 16.57", "O 5.17 10.76 16.74", "O 2.05 8.50 16.97", "Zr 0.88 6.98 17.11", "O 2.57 11.22 17.12", "O 2.54 5.65 17.18", "O 1.84 2.31 17.25", "Zr 4.24 12.47 17.52", "O 4.45 2.60 18.06", "O 4.99 8.42 18.15", "Zr 1.28 9.91 18.34", "Zr 3.78 4.58 18.56", "O 5.33 6.02 18.90", "O 5.75 11.91 18.97", "Zr 0.85 2.14 19.34", "O 3.34 12.52 19.43", "O 2.12 3.75 19.46", "O 2.57 9.07 19.69", "O 2.96 6.15 19.84", "Zr 4.19 7.78 19.93", "O 4.88 3.86 20.35", "O 5.33 9.77 20.35", "Zr 1.30 5.29 20.73", "Zr 4.64 11.72 20.86", "O 6.20 13.18 21.25", "O 5.78 7.26 21.28", "Zr 1.74 9.24 21.69", "O 2.97 10.86 21.75", "O 3.40 8.00 21.92", "O 2.54 4.40 22.08", "O 3.82 13.25 22.14", "Zr 4.19 3.17 22.27", "O 5.32 5.12 22.68", "O 5.76 10.94 22.70", "Zr 2.17 12.37 23.07", "Zr 4.64 7.09 23.25", "O 6.21 8.54 23.61", "O 5.77 2.63 23.64", "Zr 1.74 4.59 24.06", "O 2.97 6.21 24.11", "O 3.39 3.34 24.26", "O 3.43 11.48 24.41", "O 3.85 8.60 24.57", "Zr 5.08 10.23 24.62", "O 6.20 12.19 25.04", "O 5.76 6.28 25.06", "Zr 2.17 7.72 25.43", "Zr 5.52 14.15 25.61", "O 1.06 3.87 25.98", "O 1.50 9.70 25.99", "Zr 2.62 11.65 26.40", "O 3.87 13.26 26.53", "O 4.28 10.42 26.59", "O 3.42 6.81 26.76", "O 3.85 3.95 26.93", "Zr 5.08 5.58 26.99", "O 6.19 7.56 27.39", "O 1.48 13.33 27.42", "Zr 2.18 3.09 27.81", "Zr 5.52 9.52 27.95", "O 1.94 10.96 28.33", "O 1.49 5.05 28.33", "Zr 2.63 7.03 28.74", "O 3.86 8.66 28.83", "O 4.24 5.75 28.98", "O 4.69 11.06 29.22", "O 4.35 13.99 29.25", "Zr 5.97 12.67 29.33", "O 1.93 14.60 29.71", "O 1.49 8.80 29.78", "Zr 3.04 10.24 30.11", "Zr 5.53 4.90 30.34", "O 1.83 6.40 30.53", "O 2.37 12.22 30.62", "Zr 3.45 14.05 31.16"]}, "notes_on_the_results": {"doubts": ["Few or none of the search's random starts led straight to this form, so a lower one may well exist.", "The grains are distorted even in their middles (an atom's neighbours lie up to 0.26 Å from their places), so the two boundaries interact. ", "Its other forms may differ from it only in their grains' thickness."]}, "run_times": ["search for the boundary's low forms, on the learned potential NEP89 (in LAMMPS) and the learned potential PET-MAD, 4 runs: 1,703 to 2,150 s each on 16 vCPUs (AMD EPYC, Intel Xeon).", "r²SCAN relaxation of the bulk, in our DFT code (12 atoms): 24 s on 16 vCPUs (AMD EPYC).", "r²SCAN relaxation of one form of the boundary, with single points of it and of the perfect crystal, in our DFT code, 3 runs (156 to 174 atoms): 352 to 409 s each on 16 vCPUs (Intel Xeon).", "r²SCAN single points of the bicrystal and the perfect crystal, in our DFT code (156 atoms): 393 s on 16 vCPUs (AMD EPYC).", "search for the weakest cut, on the learned potential PET-MAD (156 atoms): 301 s on 16 vCPUs (AMD EPYC).", "r²SCAN relaxation and single point of the cleaved cell, in our DFT code, 3 runs (72 to 156 atoms): 18 to 33 s each on one H100.", "HSE06 relaxation of the bulk, in our DFT code (12 atoms): 101 s on 16 vCPUs (AMD EPYC).", "HSE06 single points of the bicrystal and the perfect crystal, in our DFT code (156 atoms): 93 s on one H100.", "HSE06 single point of the cleaved cell, in our DFT code (156 atoms): 79 s on one H100.", "PBEsol relaxation of the bulk, in our DFT code (12 atoms): 20 s on 16 vCPUs (AMD EPYC).", "PBEsol single points of the bicrystal and the perfect crystal, in our DFT code (156 atoms): 13 s on one H100.", "PBEsol single point of the cleaved cell, in our DFT code (156 atoms): 14 s on one H100.", "r²SCAN single points of the bicrystal and the perfect crystal, in our DFT code, 2 runs (156 to 174 atoms): 18 to 34 s each on one H100.", "search for the perfect crystal's weakest flat cut, on the learned potential PET-MAD (72 atoms): 235 s on 8 vCPUs (AMD EPYC)."]}